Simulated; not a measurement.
{"formula": "La5Bi3Br", "space_group": "P6_3/mcm", "property": "magnetic moments under pressure", "method": {"name": "r²SCAN+rVV10, from cells of slightly less and more volume with the shape and atoms relaxed, at 0 K", "program": "dft", "known_error": "In our tests of r²SCAN on three strongly magnetic metals, the net moment's fall with pressure was within 12% of the measured one in two of them, but three times too small in YFe₂, and in 29 crystals whose d ln m/d ln V was 1 or more, another meta-GGA found no magnetic order in half, and typically differed by a factor of two in the rest."}, "notes": ["The values leave out spin–orbit coupling."], "caution": "The crystal's structure or ground state is in some doubt; see the notes after the results.", "structure": {"cell": {"a": 9.781, "c": 6.806}, "sites": [["La", "4d", "1/3", "2/3", 0], ["La", "6g", 0.2736, 0, 0.25], ["Bi", "6g", 0.6179, 0, 0.25], ["Br", "2b", 0, 0, 0]], "relaxed_in": "r²SCAN+rVV10", "starting_structure": "a measured one from the Crystallography Open Database"}, "values": {"log_moment_slope_with_log_volume": 1.82, "hydrostatic_bulk_modulus_GPa": 58.8}, "ground_state": {"method": "r²SCAN+rVV10", "program": "dft", "energy_above_hull_meV_per_atom": 0, "magnetic_order": "antiferromagnetic", "kind_of_order_is_decided_in_this_method": false}, "notes_on_the_results": {"notes": ["With 2% less and more volume (steps of 0.02 in ln V), and the shape and atoms relaxed, in the same magnetic order, the pressure changes by +1.23 and −1.12 GPa, which is a bulk modulus of 58.8 GPa. Each 1% of volume changes a by 0.29% and c by 0.43%.", "The integral of the spin density's size, which is 0.13 μB per atom, changes by −3.43% when squeezed and by +3.86% when stretched, so d ln m/d ln V is 1.82.", "The remaining notes are on the crystal's structure and ground state.", "The magnetic order is undecided, since the lowest states are too close to rank with confidence. Only some starts reach its moments, and DFT often gives such a metal moments that the real one lacks, so this one's may not be real."]}, "run_times": {"this_property": ["r²SCAN+rVV10 relaxation in a fixed cell, 6 runs (18 atoms, 200 k-points, spin-polarised): from 1.8 min (2 steps) to 3.4 min (4 steps) on 16 vCPUs (AMD EPYC), summing to 15 min."]}}